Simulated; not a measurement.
{"formula": "Ag2AuNpCl8", "space_group": "P-1", "property": "orbital make-up of the electronic states", "method": {"name": "r²SCAN+U (U = 1 eV on Np), with Löwdin's projections of the states", "program": "dft", "known_error": "We haven't tested it with a U on an f shell, and without a U another choice of orbitals often changes a share by 10 to 60% of itself, and typically moves a centre by 0.1 eV, or by 0.3 for an early metal's d and 0.7 for a metal's p."}, "notes": ["The DFT code projects the states on free atoms' orbitals, made orthogonal by Löwdin's method, and our own script averages over energy, so counts and shares are approximate.", "A shell's centre is the mean energy of the middle 80% of its filled states, over all its element's atoms, and its marks are the means around their 10% and 90% points. Its count includes its share of the bonds, so a formally empty shell has one too.", "Energies are from the valence-band top, and states are counted down to −12 eV, or −17 for Np 6d and Cl 3p. A shell may have gaps between its marks, so its centre is a mean and needn't be a level. Weight in a distant band can pull a mark far out, and the centre too.", "The U lowers the filled states of the shell that it acts on and raises the empty ones, so these figures depend on its size.", "In reality the 5f states of Np are much changed by spin–orbit coupling and by correlation, which are left out, so their figures are only a rough guide.", "The shares of the highest filled and the lowest empty state are means over any states that are degenerate with them. Those within 0.3 eV can differ, since a flatter band nearby can outweigh that state.", "The rest of the states lies in shells that aren't named, such as most elements' outer s, or in no orbital, as between the atoms. Most metals' empty p shells aren't projected on, so their neighbours' counts and shares take in part of that weight.", "The d shell of Np is wide enough to take in part of the neighbours' states, so its weight in the filled states can be too high.", "These states are calculated without spin–orbit coupling, which would split Au 5d.", "The remaining notes are on the crystal's structure and ground state.", "The ground state's moments on neptunium are the spins alone, without the orbital moments that spin–orbit coupling brings. The real moments on neptunium, and their order, may be quite different, or they may vanish.", "r²SCAN+U can choose the wrong magnetic order, or give one to a crystal that really has none."], "caution": "The crystal's structure or ground state is in some doubt; see the notes after the results.", "structure": {"cell": {"a": 6.583, "b": 7.257, "c": 8.727, "alpha": 63.33, "beta": 75.03, "gamma": 63.23}, "sites": [["Ag", "2i", 0.4005, 0.5371, 0.7989], ["Au", "1a", 0, 0, 0], ["Np", "1g", 0, 0.5, 0.5], ["Cl", "2i", 0.0633, 0.8813, 0.3087], ["Cl", "2i", 0.0119, 0.5417, 0.7799], ["Cl", "2i", 0.3952, 0.8068, 0.9419], ["Cl", "2i", 0.4364, 0.273, 0.4997]], "relaxed_in": "r²SCAN+U (U = 1 eV on Np)", "starting_structure": "a calculated one from the Alexandria database"}, "values": {"filled_shells": {"Ag 4d": {"electrons_per_atom": 9.9, "centre_eV": -2.06, "lower_mark_eV": -3.7, "upper_mark_eV": -0.9}, "Au 5d": {"electrons_per_atom": 9.3, "centre_eV": -3.41, "lower_mark_eV": -5.4, "upper_mark_eV": -1.6}, "Np 6d": {"electrons_per_atom": 2.1, "centre_eV": null, "lower_mark_eV": null, "upper_mark_eV": -2.1}, "Np 5f": {"electrons_per_atom": 3.8, "centre_eV": -1.92, "lower_mark_eV": -3.1, "upper_mark_eV": -1.1}, "Cl 3p": {"electrons_per_atom": 5.4, "centre_eV": -2.99, "lower_mark_eV": -4.6, "upper_mark_eV": -1.2}}, "shares_within_0.3_eV_of_the_valence_band_top_percent": {"Cl 3p": 55, "Au 5d": 30, "Ag 4d": 6, "Np 5f": 2, "Np 6d": 2, "the rest": 6}, "shares_within_0.3_eV_of_the_conduction_band_bottom_percent": {"Cl 3p": 44, "Au 5d": 36, "Np 5f": 10, "Np 6d": 3, "Ag 4d": 2, "the rest": 6}, "shares_of_the_highest_filled_state_percent": {"Cl 3p": 55, "Au 5d": 28, "Ag 4d": 8, "Np 5f": 4, "the rest": 5}, "shares_of_the_lowest_empty_state_percent": {"Cl 3p": 46, "Au 5d": 40, "Np 6d": 6, "Ag 4d": 1, "the rest": 7}}, "ground_state": {"method": "r²SCAN+U", "program": "dft", "energy_above_hull_meV_per_atom": 44, "magnetic_order": "antiferromagnetic"}, "notes_on_the_results": {"notes": ["Part of Np 6d lies far down, among the s bands, which pull its lower mark down to −15.2 eV, and can pull its centre too, which comes out at −5.76 eV, so neither is given as a value.", "The remaining notes are on the crystal's structure and ground state.", "The crystal's relaxation moved far from the starting structure.", "The electrons with a U may settle in several states, and this is the lowest that a search found in this cell.", "The crystal has moments on Au, which has no U, and in our tests on such compounds the gap in r²SCAN+U was typically a third of HSE06's."]}, "run_times": {"this_property": ["r²SCAN+U single point with density of states (24 atoms, 60 k-points, 280-point k-mesh for the density of states, spin-polarised): 5.0 min on 16 vCPUs (Intel Xeon)."]}}